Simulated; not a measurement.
{"step": "CH3CH2CH3* → CH3CH2CH2* + H*", "face": "C54-TiSi₂(131)", "about": "Part of a network of reactions for the thermal atomic layer deposition of TiSi2 on itself. The slab was cut from the crystal at rev-vdW-DF2's lattice (a = 4.805, b = 8.267, c = 8.541 Å), and is 7.5 Å thick, with its lowest 50% of atoms held and Si and Ti outermost. In rev-vdW-DF2 its surface energy is 10% above that of the lowest face that was tried, (111), at chemical potentials midway between those of the film's equilibria with its two neighbouring solids. In rev-vdW-DF2's tests of this slab with Cl, CO and an adatom, a finer k-mesh than the energies' moved an energy of adsorption by up to 0.01 eV (0.8%), a wider cell (where the site was the same) by 0.008 eV (0.5%), and more held layers by 0.01 eV (0.7%), where the percentages are of those energies' mean size. By rev-vdW-DF2's static energies this ending would take up more Si even at the film's Si-poor limit, so a lone fragment here binds to a face that would probably be partly covered. The film is taken to be this form of the crystal, though it may grow in another, or be amorphous.", "method": "Plane-wave PAW DFT in our DFT code. rev-vdW-DF2 made the structures and vibrations, from starts that learned potentials proposed, and r²SCAN+rVV10, optB88-vdW and RPBE are single points on those structures. optB88-vdW is close kin to rev-vdW-DF2, so their agreement shows little, and RPBE has no dispersion, so it binds large fragments too weakly. A star marks what is adsorbed. Each fragment is alone in its cell on a clean face, where a film that grows is crowded and rough. Energies are electronic, with no zero-point energy unless they say so. The slab is Ti24Si48, with its lowest 36 atoms held, in a cell of 1.11 nm² by 25 Å, with a dipole correction. Its k-mesh is 2×2 shifted for structures and 3×3 shifted for energies, which are extrapolated from a Gaussian smearing of 0.2 eV. Each energy had a search for lower electronic states. rev-vdW-DF2's also tested for a magnet, and the other methods have spin only where it found one. Wavenumbers are with the slab held still, so by the reduced mass the stretch of a bond to one of its atoms is too low, by up to about half where that atom is much the lighter. Reactants and products are each at their lowest found, and apart, from runs that aren't among those timed here. Free molecules and solids were relaxed in rev-vdW-DF2 too, in cells and meshes of their own, and each method has one cutoff for them and the slab. Atoms count as bonded within 1.22 times the sum of their covalent radii plus 0.1 Å, and hollows of different stacking aren't told apart.", "search": "The learned potential PET-MAD began 18 scans and 40 guesses with the bonds half made, and refined the lowest, which it also tried at 24 other places. Another learned potential climbed from 32 copies of the lowest tops. DFT tried 4 of the lowest paths, and a lower one may exist. Moves between sites and conformers are taken to be faster than the step. One calculator jumped between all these structures, which is the likely cause of any warning on its trajectory's energy.", "known_errors": ["Against 15 barriers of small molecules on Ru, Rh, Ir and NiAl, derived from measurements (three are those of functionals that match molecular beams, one of them RPBE), the mean absolute error was 0.41 eV (46% of the mean size) in rev-vdW-DF2, 0.50 (55%) in r²SCAN+rVV10, 0.35 (39%) in optB88-vdW and 0.16 (18%) in RPBE. On average rev-vdW-DF2 put the 7 from the gas 0.56 eV (77%) too low, the 5 splittings on the surface 0.29 eV (31%) too low and the 3 recombinations 0.28 eV (22%) too high. In rev-vdW-DF2, 29 differences between them of over 0.2 eV (0.87 on average) were 58% off, and 86% had the right sign. So rev-vdW-DF2 missed our pass mark (0.2 eV and 25%, with differences under 50% off and 85% right in sign). RPBE met it. Trends between faces are barely tested. No measured case had a halogen, a precursor or a large ligand, or was on Mo or a silicide.", "A random 162 steps were searched again on PET-MAD alone, about three times as hard and from another seed. In rev-vdW-DF2 its top was over 0.1 eV lower (about 14% of a typical barrier) in 24, and that much higher in 11. Only 10 of the lower ones were converged saddles that lead to the products, and those were at most 0.5 eV lower.", "As a test of the program alone, VASP made r²SCAN+rVV10 single points on the same structures for 1099 steps of smaller fragments without spin. Its barriers differed from our DFT code's by a mean 0.004 eV (0.6% of their mean size), and by at most 0.03."], "outcome": "The top is a saddle that was converged on DFT's forces, with a negative curvature along its mode. DFT relaxations from its two sides gave the structures before and after it. Those could stop at 0.05 eV/Å, so either may be a shelf and no true minimum.", "top_above_the_reactants_eV": {"rev-vdW-DF2": 0.85, "r²SCAN+rVV10": 0.91, "optB88-vdW": 0.9, "RPBE": 1.11, "range": "0.26 eV, 28% of their mean size (0.06 eV without RPBE)"}, "top_above_the_free_molecule_eV": {"rev-vdW-DF2": 0.17, "r²SCAN+rVV10": 0.16, "optB88-vdW": 0.17, "RPBE": 1.07, "range": "0.91 eV, 232% of their mean size (0.01 eV without RPBE)", "signs": "agree"}, "reaction_energy_eV": {"rev-vdW-DF2": 0.22, "r²SCAN+rVV10": 0.21, "optB88-vdW": 0.25, "RPBE": 0.54, "range": "0.33 eV, 108% of their mean size (0.04 eV without RPBE)", "signs": "agree"}, "rates": {"about": "By transition-state theory, at kT/h over the highest in free energy of the top and the two sides, with no tunnelling, diffusion or count of equivalent paths. Where two fragments meet, a constant is per site, and is to be multiplied by both coverages. The adsorbate's atoms vibrate harmonically on a rigid slab, with imaginary modes and those under 50 cm⁻¹ raised to that, which understates the entropy of what is loosely bound.", "°C": [200, 300, 400], "forward": {"rev-vdW-DF2_zero_point_change_to_the_top_eV": -0.17, "rev-vdW-DF2_prefactor_over_the_top_at_300_°C_per_s": "3.6e+11", "log10_rate_constant_per_s": {"rev-vdW-DF2": [4.3, 5.6, 6.5], "r²SCAN+rVV10": [3.7, 5.1, 6.1], "optB88-vdW": [3.8, 5.2, 6.1], "RPBE": [1.6, 3.4, 4.6], "range": [2.7, 2.2, 1.9], "range_without_RPBE": [0.6, 0.5, 0.4]}}, "backward": {"rev-vdW-DF2_zero_point_change_to_the_top_eV": -0.05, "rev-vdW-DF2_prefactor_over_the_top_at_300_°C_per_s": "1.4e+13", "log10_rate_constant_per_s": {"rev-vdW-DF2": [6.9, 8.1, 8.9], "r²SCAN+rVV10": [6.2, 7.5, 8.4], "optB88-vdW": [6.7, 7.9, 8.7], "RPBE": [7.6, 8.6, 9.3], "range": [1.4, 1.1, 0.9], "range_without_RPBE": [0.7, 0.6, 0.5]}}, "from_the_gas": {"about": "Of an ideal gas that is trapped at every collision, and then either leaves or takes this step, on 15 sites a nm².", "collisions_per_site_and_s_at_10_Pa": [12000.0, 11000.0, 10000.0], "log10_chance_per_collision": {"rev-vdW-DF2": [-4.7, -4.5, -4.3], "r²SCAN+rVV10": [-4.6, -4.5, -4.3], "optB88-vdW": [-4.7, -4.6, -4.4], "RPBE": [-14.3, -12.5, -11.1], "range": [9.7, 8.0, 6.8], "range_without_RPBE": [0.1, 0.1, 0.1]}}}, "in_rev-vdW-DF2": {"apart": {"CH3CH2CH3*": "C to 1 Ti; H to 1 Ti", "CH3CH2CH2*": "C to 1 Si; C to 1 Ti; H to 1 Ti", "H*": "H to 2 Ti"}, "along_the_path": {"before": {"eV_against_the_top_on_the_structures_mesh": -0.76, "parting_C1–H3_Å": 1.12, "bonded": "C to 1 Ti"}, "top": {"eV_against_the_top_on_the_structures_mesh": 0.0, "parting_C1–H3_Å": 1.78, "bonded": "C to 1 Ti (×2); H to 1 Si and 1 Ti; H to 1 Ti"}, "after": {"eV_against_the_top_on_the_structures_mesh": -0.01, "parting_C1–H3_Å": 2.04, "bonded": "C to 1 Ti (×2); H to 1 Si and 1 Ti; H to 1 Ti"}}, "at_the_top": {"bonds_to_the_slab_Å": {"C1–Ti(s)": [2.24], "H3–Si(s)": [1.71], "H3–Ti(s)": [1.81], "C5–Ti(s)": [2.49], "H7–Ti(s)": [1.97]}, "own_bonds_Å": {"C1–C5": 1.49, "C5–H7": 1.18, "C5–C8": 1.53}, "bader_charge_e": -0.68, "bader_charges_e": {"C1": -0.27, "C5": -0.03, "C8": 0.03}, "work_function_eV": {"clean": 4.38, "with_it": 4.07}, "d_band_centre_of_the_bonded_atoms_when_clean_eV": 0.95, "largest_move_of_a_slab_atom_Å": 0.19, "wavenumbers_cm-1": "187i 68 72 140 201 270 286 372 417 632 728 769 898 955 1016 1044 1096 1154 1243 1289 1354 1395 1421 1436 1442 1536 2155 2932 2950 2994 2998 3011 3063", "structure_Å": "C1 0.00 0.00 2.27; H2 1.03 0.28 2.51; H3 -0.15 1.07 0.85; H4 -0.72 0.69 2.72; C5 -0.34 -1.44 2.44; H6 0.50 -2.01 2.88; H7 -0.44 -2.03 1.43; C8 -1.67 -1.73 3.15; H9 -1.60 -1.45 4.21; H10 -1.92 -2.80 3.10; H11 -2.49 -1.16 2.69; Ti(s) -0.17 -0.59 0.11; Si(s) -0.78 1.82 -0.55"}}, "notes": ["No barrier was sought between the gas and its adsorbed state."], "run_times": ["a search for a fragment's poses with the learned potential PET-MAD (83 atoms): 590 s on 16 vCPUs (Intel Xeon).", "a search for a step's saddles with the learned potential PET-MAD (83 atoms): 760 s on 16 vCPUs (Intel Xeon).", "rev-vdW-DF2 search for a saddle and its ends in our DFT code, with the learned potential PET-MAD choosing the steps, 2 runs (83 atoms): 680 to 1,289 s each on 16 vCPUs (Intel Xeon).", "rev-vdW-DF2 relaxation of a slab in our DFT code (72 atoms): 31 s on 16 vCPUs (AMD EPYC).", "rev-vdW-DF2 single point on a slab in our DFT code, with a search for lower electronic states, 3 runs (72 to 83 atoms): 14 to 344 s each on 16 vCPUs (AMD EPYC, Intel Xeon).", "r²SCAN+rVV10 single point on a slab in our DFT code, with a search for lower electronic states, 2 runs (72 to 83 atoms): 104 to 130 s each on 16 vCPUs (AMD EPYC, Intel Xeon).", "optB88-vdW single point on a slab in our DFT code, with a search for lower electronic states, 2 runs (72 to 83 atoms): 31 to 40 s each on 16 vCPUs (AMD EPYC).", "RPBE single point on a slab in our DFT code, with a search for lower electronic states, 2 runs (72 to 83 atoms): 40 to 102 s each on 16 vCPUs (Intel Xeon).", "searches for saddles and their ends with a learned potential, and not DFT (83 atoms): 25 s on one shared H100.", "rev-vdW-DF2 force constants of an adsorbate by finite differences in our DFT code, 2 runs (83 atoms): 335 to 461 s each on 16 vCPUs (AMD EPYC, Intel Xeon)."]}